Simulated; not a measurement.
{"formula": "SnNb3S6", "space_group": "P6_322", "property": "Mössbauer parameters", "of": {"nucleus": "119Sn"}, "method": {"name": "r²SCAN", "program": "dft", "known_error": "In our tests its isomer shifts missed 27 measured ones by 0.12 mm/s on average, and its splittings were typically a quarter off, and too large for tin(II)."}, "notes": ["The parameters are for atoms at rest. Velocities are for the γ ray of 23.87 keV. The splitting has the sign of eQVzz, for the excited level's tabulated quadrupole moment Q of −132 mb (Stone, IAEA, INDC(NDS)-0833, 2021).", "The isomer shift is against CaSnO₃ or SnO₂, from the density at the nucleus by a straight line that is fitted to the measured shifts of 27 sites. How well it ranks similar crystals hasn't been tested.", "Spin–orbit coupling is left out, which can move the gradients at and beside Sn. In our tests it moved some heavy elements' by next to nothing, and Bi's in Bi₂Se₃ by over half."], "structure": {"cell": {"a": 5.827, "c": 14.481}, "sites": [["Sn", "2c", "1/3", "2/3", 0.25], ["Nb", "2a", 0, 0, 0], ["Nb", "4f", "1/3", "2/3", 0.5012], ["S", "12i", -0.0003, 0.3325, 0.6072]], "relaxed_in": "r²SCAN", "starting_structure": "a calculated one from the Materials Project"}, "values": {"sites": {"Sn": {"isomer_shift_mm_per_s": 3.8, "quadrupole_splitting_mm_per_s": 0.14, "Vzz_1e21_V_per_m2": -1.74, "asymmetry": 0, "Vzz_axis": "along c"}}}, "ground_state": {"method": "r²SCAN", "program": "dft", "energy_above_hull_meV_per_atom": 0, "magnetic_order": "none"}, "notes_on_the_results": {"notes": ["By Löwdin's projections, Sn's valence shell holds 1.86 s and 1.55 p electrons, of which the p orbital along the axis of Vzz holds 0.54 electrons, and the two across it 0.51 each on average. These counts move charge from anions to cations, so they compare only between sites with like neighbours, and to about 0.03 electron. In our tests an imbalance of under 0.2 electron followed the gradient poorly. In a few test crystals an s electron was worth about +3.6 mm/s of shift, and a p electron −0.4."]}, "run_times": {"this_property": ["r²SCAN single point with electric field gradients, 2 runs (20 atoms): 12 s (324 k-points) and 19 s (605 k-points) on 16 vCPUs.", "r²SCAN single point (20 atoms, 324 k-points): 15 s on 16 vCPUs (AMD EPYC).", "Together these used 12 vCPU-minutes."]}}